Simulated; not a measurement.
{"formula": "Rb3Tl2PuO6", "space_group": "C2/m", "property": "band gap", "method": {"name": "HSE06, without phonons or spin–orbit coupling", "program": "dft", "known_error": "We have no test on such magnets, and in our tests on four magnetic dioxides of actinides HSE06 missed the measured gap by 0.3 eV on average."}, "notes": ["The least direct gap is taken within one spin.", "Spin–orbit coupling, which is left out, splits a partly filled f shell, and may change this gap markedly.", "Coordinates of k are in the reciprocal axes of the conventional cell.", "The remaining notes are on the crystal's structure and ground state.", "A partly filled 5f shell has several states in r²SCAN, and a calculation can end in one that is up to 0.1 eV per atom above the lowest, with another gap and another ranking of the magnetic orders.", "r²SCAN puts the filled 5f levels of plutonium too high and the empty ones too low, so the real gap may be much wider than r²SCAN's, as it was by 1.5 to 2 eV in our tests of three dioxides.", "r²SCAN can choose the wrong magnetic order, or give one to a crystal that really has none."], "caution": "The crystal's structure or ground state is in some doubt; see the notes after the results.", "values": {"band_gap_eV": 2.82, "gap_type": "between opposite spins", "valence_top_at": "Γ", "conduction_bottom_at": "zone-boundary point k = (0.5, 0.5, 0)", "least_direct_gap_eV": 2.92, "least_direct_gap_at": "zone-boundary point k = (0, 0, 0.5)", "band_gap_with_spin_orbit_eV": null}, "structure": {"cell": {"a": 7.029, "b": 11.127, "c": 6.634, "beta": 112.02}, "sites": [["Rb", "2a", 0, 0, 0], ["Rb", "4g", 0, 0.3214, 0], ["Tl", "4h", 0, 0.1773, 0.5], ["Pu", "2d", 0, 0.5, 0.5], ["O", "4i", 0.3483, 0, 0.6885], ["O", "8j", 0.1879, 0.3666, 0.6925]], "relaxed_in": "r²SCAN", "starting_structure": "a calculated one from the Alexandria database"}, "ground_state": {"method": "r²SCAN", "program": "dft", "energy_above_hull_meV_per_atom": 57, "band_gap_eV": 2.01, "band_gap_with_spin_orbit_eV": 1.67, "magnetic_order": "ferromagnetic", "kind_of_order_is_decided_in_this_method": false}, "notes_on_the_results": {"notes": ["The valence top is in the minority spin, and the conduction bottom in the other.", "HSE06 with spin–orbit coupling isn't set up here for magnets. The change that the coupling makes in r²SCAN would leave a gap of 2.48 eV, but what it does to this partly filled shell there needn't hold in HSE06.", "The remaining notes are on the crystal's structure and ground state.", "The ground state's moments on plutonium are the spins alone, without the orbital moments that spin–orbit coupling brings. The real moments on plutonium, and their order, may be quite different, or they may vanish.", "The magnetic order is undecided, since the lowest states are too close to rank with confidence."]}, "run_times": {"this_property": ["HSE06 single point with band energies, 2 runs (12 atoms, 30 k-points, bands at 5 k-points, spin-polarised): 1.7 to 3.2 min each on 16 vCPUs.", "PBEsol+U single point, 2 runs (12 atoms, 18 k-points, spin-polarised): 18 to 20 s each on 4 vCPUs (Intel Xeon).", "PBEsol+U search for the lowest filling of the orbitals (12 atoms, 18 k-points, spin-polarised, light settings): 1.7 min on 4 vCPUs (Intel Xeon).", "Together these used 89 vCPU-minutes."]}}